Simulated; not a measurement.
{"formula": "Sr2Ir3CuGe4", "space_group": "P-4m2", "property": "electric field gradients and quadrupole couplings", "method": {"name": "r²SCAN", "program": "dft", "known_error": "These runs use's own PAW data, which differ from the ground state's."}, "notes": ["The gradients are for atoms at rest. Vzz is the tensor's principal value of largest size. A coupling is the size of eQVzz/h, for the isotope's tabulated quadrupole moment Q (Stone, IAEA, INDC(NDS)-0833, 2021). A site's number counts its element's sites in the structure's order.", "Spin–orbit coupling is left out, which can move the gradients at and beside Ir. In our tests it moved some heavy elements' by next to nothing, and Bi's in Bi₂Se₃ by over half."], "caution": "Some of these results are doubtful; see the notes after them.", "structure": {"cell": {"a": 4.329, "c": 10.065}, "sites": [["Sr", "2g", 0, 0.5, 0.2507], ["Ir", "1a", 0, 0, 0], ["Ir", "2g", 0, 0.5, 0.6252], ["Cu", "1b", 0.5, 0.5, 0], ["Ge", "1c", 0.5, 0.5, 0.5], ["Ge", "1d", 0, 0, 0.5], ["Ge", "2g", 0, 0.5, 0.8742]], "relaxed_in": "r²SCAN", "starting_structure": "a calculated one from the Alexandria database"}, "values": {"sites": {"Sr": {"Vzz_1e21_V_per_m2": 2.71, "asymmetry": 0.71, "isotope": "87Sr", "quadrupole_coupling_size_MHz": 20.0, "highest_NQR_line_MHz": 3.2}, "Ir1": {"Vzz_1e21_V_per_m2": 3.46, "asymmetry": 0.0, "Vzz_axis": "along c", "isotope": "191Ir", "quadrupole_coupling_size_MHz": 68.3, "highest_NQR_line_MHz": 34.2}, "Ir2": {"Vzz_1e21_V_per_m2": -7.59, "asymmetry": 0.27, "Vzz_axis": "along c (towards a neighbouring Ge)", "isotope": "191Ir", "quadrupole_coupling_size_MHz": 150, "highest_NQR_line_MHz": 75.8}, "Cu": {"Vzz_1e21_V_per_m2": 3.86, "asymmetry": 0.0, "isotope": "63Cu", "quadrupole_coupling_size_MHz": 20.5, "highest_NQR_line_MHz": 10.3}, "Ge1": {"Vzz_1e21_V_per_m2": -5.4, "asymmetry": 0.0, "isotope": "73Ge", "quadrupole_coupling_size_MHz": 25.6, "highest_NQR_line_MHz": 4.27}, "Ge2": {"Vzz_1e21_V_per_m2": -5.98, "asymmetry": 0.0, "isotope": "73Ge", "quadrupole_coupling_size_MHz": 28.3, "highest_NQR_line_MHz": 4.72}, "Ge3": {"Vzz_1e21_V_per_m2": 4.46, "asymmetry": 0.21, "isotope": "73Ge", "quadrupole_coupling_size_MHz": 21.1, "highest_NQR_line_MHz": 3.51}}}, "ground_state": {"method": "r²SCAN", "program": "dft", "energy_above_hull_meV_per_atom": 96, "magnetic_order": "none"}, "notes_on_the_results": {"notes": ["By Löwdin's projections in the DFT code, Ir1's d orbitals hold 8.14 electrons, and dxy + dx²−y² − (dxz + dyz)/2 − dz² is −0.21, with z along the axis of Vzz; Ir2's d orbitals hold 8.14 electrons, and dxy + dx²−y² − (dxz + dyz)/2 − dz² is −0.02, with z along the axis of Vzz. These counts move charge from anions to cations, so they compare only between sites with like neighbours, and to about 0.03 electron. A positive imbalance makes Vzz more positive, but uneven p orbitals, which aren't counted, often outweigh it.", "The gradient at Ir1 and Ir2 is less sure than the known error says.", "At Sr, Cu, Ge1, Ge2 and Ge3, a coarser mesh of k-points may change the gradient by up to a quarter, or by 0.04 × 10²¹ V/m² where it is small."]}, "run_times": {"this_property": ["r²SCAN single point with electric field gradients (10 atoms, 2,048 k-points): 3.0 min on 4 vCPUs (Intel Xeon).", "r²SCAN single point with electric field gradients on a coarser k-mesh as a check (10 atoms, 968 k-points): 79 s on 4 vCPUs (Intel Xeon).", "r²SCAN single point (10 atoms, 486 k-points): 47 s on 4 vCPUs (AMD EPYC).", "Together these used 20 vCPU-minutes."]}}